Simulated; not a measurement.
{"formula": "Ca3Pd3Sn8", "space_group": "C2/m", "property": "relaxed structure and formation energy", "method": {"name": "r²SCAN", "program": "dft", "known_error": "On alloys and other crystals with few anions or none in our tests, it missed measured formation enthalpies by 0.05 eV per atom and volumes by 1.5% on average. Its competing phases and elements may have used any of our builds. Put on one zero, their energies agreed within 0.13 meV per atom in nine of ten, but about one magnetic run in fifty ended in another state."}, "notes": ["A learned potential took the relaxation's first steps, and DFT finished it. No distortion of lower symmetry was looked for, except any that an order of spins or orbitals brings, so the crystal may be unstable against one.", "The values with spin–orbit coupling rest on a further run, with no atom moved. All the others leave it out.", "The hull is built from a list of measured and predicted phases of these elements, in the same method. Most of those were relaxed by a learned potential and then loosely by DFT, which in a few left the potential's cell as it was.", "In our tests the cohesive energies of 22 transition metals missed by 0.4 eV per atom on average, and a compound carries its elements' errors in proportion.", "The states at the Fermi level are averaged over about 0.1 eV.", "A label such as Ca1 counts that element's sites, in the structure's order.", "The formation energy is relative to fcc Ca, fcc Pd (ferromagnetic in r²SCAN, unlike the real metal; the moments lower that metal by about 10 meV per Pd atom) and grey Sn.", "Our list of phases has no other structure of this formula, so none was compared.", "r²SCAN puts grey tin, the reference for Sn, about 0.1 eV per atom too far below white tin, the metal (against the real difference in Mehl et al., arXiv:2010.07168). So a metal's formation energy can be about 0.1 eV too high for each Sn atom, as our fit to measured intermetallics also finds, with a wide scatter. That changes its energy above the hull only where elemental Sn is a competing phase."], "values": {"formation_energy_eV_per_atom": -0.493, "energy_above_hull_meV_per_atom": 96, "cohesive_energy_eV_per_atom": 3.68, "band_gap_eV": 0.0, "states_at_fermi_level_per_eV_per_atom": 0.42, "unenhanced_sommerfeld_coefficient_mJ_per_K2_per_mol_of_atoms": 0.99, "density_g_per_cm3": 6.86, "volume_Å3_per_atom": 24.0, "magnetic_order": "none", "formation_energy_with_spin_orbit_eV_per_atom": -0.49, "band_gap_with_spin_orbit_eV": 0.0, "states_at_fermi_level_with_spin_orbit_per_eV_per_atom": 0.42, "dimensions_of_bonding": 3, "is_polar": false, "nearest_neighbours_Å": {"Pd–Sn": 2.65, "Ca–Sn": 3.25}, "neighbours": {"Ca1": "8 Sn (4 at 3.36, 2 at 3.46 and 2 at 3.50 Å), 4 Pd at 3.62 Å and 2 Ca at 3.88 Å [4 more Sn at 4.19 Å]", "Ca2": "10 Sn at 3.25 to 3.68 Å, 5 Pd (1 at 3.32, 2 at 3.41 and 2 at 3.80 Å) and 1 Ca at 3.88 Å [1 more Sn at 4.23 Å]", "Pd1": "8 Sn (2 at 2.87, 2 at 2.90 and 4 at 2.98 Å) and 4 Ca at 3.80 Å", "Pd2": "5 Sn (1 at 2.65, 1 at 2.70 and 3 at 2.78 Å) and 5 Ca (1 at 3.32, 2 at 3.41 and 2 at 3.62 Å)", "Sn1": "1 Pd at 2.87 Å, 5 Sn (1 at 2.97, 2 at 3.13 and 2 at 3.15 Å) and 4 Ca (1 at 3.46, 2 at 3.49 and 1 at 3.68 Å)", "Sn2": "4 Pd (3 at 2.78 and 1 at 2.90 Å), 4 Ca (1 at 3.25, 2 at 3.31 and 1 at 3.50 Å) and 2 Sn at 3.26 Å", "Sn3": "1 Pd at 2.65 Å, 4 Sn (1 at 2.97, 1 at 3.09 and 2 at 3.13 Å) and 4 Ca (2 at 3.33 and 2 at 3.36 Å)", "Sn4": "3 Pd (1 at 2.70 and 2 at 2.98 Å), 6 Sn at 3.09 to 3.28 Å and 2 Ca at 3.30 and 3.31 Å"}, "lowest_mixture_of_other_formulas": [{"formula": "Ca2Pd3Sn5", "space_group": "Cmc2_1", "share_of_atoms": 0.714, "formation_energy_eV_per_atom": -0.661, "structure_is_from": "Alexandria"}, {"formula": "CaSn2", "space_group": "R-3m", "share_of_atoms": 0.214, "formation_energy_eV_per_atom": -0.548, "structure_is_by_analogy": true}, {"formula": "Sn", "share_of_atoms": 0.071}], "energy_above_that_mixture_meV_per_atom": 96}, "structure": {"cell": {"a": 16.655, "b": 4.982, "c": 10.008, "beta": 125.98}, "sites": [["Ca", "2a", 0, 0, 0], ["Ca", "4i", 0.2873, 0, 0.3051], ["Pd", "2c", 0, 0, 0.5], ["Pd", "4i", 0.3494, 0, 0.6866], ["Sn", "4i", 0.1428, 0, 0.8523], ["Sn", "4i", 0.1471, 0, 0.4321], ["Sn", "4i", 0.3493, 0, 0.9509], ["Sn", "4i", 0.4952, 0, 0.3315]], "relaxed_in": "r²SCAN", "before_relaxation": {"source": "a calculated one from the Alexandria database", "space_group": "C2/m", "cell": {"a": 16.747, "b": 5.083, "c": 10.002, "beta": 126.42}, "sites": [["Ca", "2a", 0, 0, 0], ["Ca", "4i", 0.2854, 0, 0.3014], ["Pd", "2c", 0, 0, 0.5], ["Pd", "4i", 0.3496, 0, 0.6854], ["Sn", "4i", 0.1422, 0, 0.8539], ["Sn", "4i", 0.1453, 0, 0.4302], ["Sn", "4i", 0.3506, 0, 0.9534], ["Sn", "4i", 0.4953, 0, 0.3346]]}}, "notes_on_the_results": {"notes": ["No moments survive from a start with parallel spins."]}, "run_times": {"relaxation_and_ground_state": ["The learned potential PET-MAD, first guess at the structure, which DFT may not use (14 atoms): 20 s on 4 vCPUs (AMD EPYC).", "r²SCAN single point, 2 runs (14 atoms): 31 s (120 k-points, light settings) and 52 s (36 k-points, spin-polarised) on 4 vCPUs (Intel Xeon).", "r²SCAN single point, 2 runs (14 atoms): 13 s (120 k-points, spin-polarised, light settings) and 18 s (288 k-points) on 16 vCPUs (Intel Xeon).", "r²SCAN relaxation (14 atoms, 135 k-points, 6 steps): 11 s on 16 vCPUs (AMD EPYC).", "r²SCAN single point with band energies (14 atoms, 135 k-points, bands at 218 k-points): 39 s on 16 vCPUs (Intel Xeon).", "r²SCAN single point with density of states (14 atoms, 72 k-points, 576-point k-mesh for the density of states): 11 s on 16 vCPUs (Intel Xeon).", "r²SCAN+SOC single point with density of states (14 atoms, 72 k-points, 576-point k-mesh for the density of states): 2.0 min on 16 vCPUs (Intel Xeon).", "Together these used 63 vCPU-minutes."]}}